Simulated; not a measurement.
{"material": "Fm-3m ZrO₂(110), distorted by relaxation, on P6₃/mmc Ti(0001)", "what": "A dielectric film's permittivity, and the inverse capacitance of its ideal interface, calculated in r²SCAN+rVV10", "check_against_measurements": "The interface capacitance from this method failed its check against measurements, so it is only an ideal, abrupt interface's and shouldn't be taken for a real device's. On six measured capacitors it did worse than guessing, being about 60 m²/F too low for two of amorphous Al₂O₃, for which sapphire stood in, and from 7 too low to 9 too high for the others. The permittivities were far better than guessing, but also missed the bars that were set beforehand: the static one through a few crystals with soft modes, and the electronic one narrowly.", "cell": {"method": "Both lattices are from r²SCAN+rVV10 in VASP, and the electrode is strained to fit the film. This is the pair's smallest fit, whose faces needn't be those that would grow. The learned potential PET-MAD, with D3's dispersion, relaxed 32 placings and chose the endings and how the two lie. r²SCAN+rVV10 in our DFT code then relaxed the stack to 0.01 eV/Å, within any symmetry that it nearly had, and with the electrode's last 3 Å held where that potential left it. The DFT runs have no spin. It wasn't searched for unstable modes, and nothing tests whether the two would react.", "film": {"bulk_lattice_lengths_A": [5.081, 5.081, 5.081], "atoms": 144, "thickness_between_outer_atoms_A": 22.0, "plane_at_the_interface_before_relaxing": "4 Zr and 8 O"}, "electrode": {"bulk_lattice_lengths_A": [2.93, 2.93, 4.638], "atoms": 50, "thickness_between_outer_atoms_A": 9.9, "plane_at_the_interface_before_relaxing": "10 Ti", "strain_in_the_plane": "+0.1% and −1.9%"}, "shortest_distance_across": "2.00 Å, from the electrode's Ti to the film's O"}, "warnings": ["Some of these results are doubtful; see the notes after them."], "definitions": "The permittivity is along the film's normal. For a film of thickness t, 1/C per area is t/(ε ε₀) plus this one interface's inverse capacitance, and a capacitor's other interface adds its own. t counts from where the film would begin if all its atoms had the density of its middle, and each Å by which that plane is moved into the film adds 11.29/ε m²/F. A negative value only means that the film acts thinner than t. The added oxide thickness is the same quantity in Å of SiO₂. The electrode's imperfect screening is included. A small part of that, the Fermi level's rise within its bands, was worked out from its levels outside the program. Here t counts from 0.60 Å above the electrode's highest atom. Our DFT code's own output counts t from the input's dielectric_boundary, midway between the two sides, and lacks that small part, so it prints another value.", "with_relaxed_ions": {"method": "r²SCAN+rVV10, on 5×2 k-points with 0.15 eV of Gaussian smearing. A charged sheet over the film draws in 3×10¹² electrons per cm², and the values come from a straight line through the potential's change in the film. The ions relax in its field, at 0 K, with the film free along its normal and in shear but clamped in its plane. Constant forces cancel those that the first relaxation left.", "program": "Our DFT code (PAW, 500 eV)", "known_error": "The permittivity was a median of 4% from measurements at room temperature, on 39 crystals, but four of the five measured above 30 came out 18 to 110% too high. The inverse capacitance failed its check, and in trials on about 40 stacks a thicker film, a tighter relaxation or an electrode's finer k-mesh moved it by up to 0.8 m²/F, but for one that then fell into another structure.", "warnings": ["Some of these results are doubtful; see the notes after them."], "why_null": "The film is too thin or uneven for one permittivity, which varies by 5% in its middle.", "errors_from_the_lines_bend_and_any_leak_alone": {"permittivity": 2.0, "inverse_capacitance_m2_per_F": 0.1}, "static_permittivity": null, "inverse_interface_capacitance_m2_per_F": -1.3, "added_oxide_thickness_A": -0.4, "notes_on_the_results": {"warnings": ["The gate stack's results may be inaccurate because the permittivity varies by 4.8% near the middle of the film. Use a thicker film of one material.", "So high a permittivity rests on a soft mode, and is very sensitive to the lattice and the temperature."]}}, "with_frozen_ions": {"method": "r²SCAN+rVV10, on 5×2 k-points with 0.15 eV of Gaussian smearing. A charged sheet over the film draws in 3×10¹² electrons per cm², and the values come from a straight line through the potential's change in the film. The ions are frozen.", "program": "Our DFT code (PAW, 500 eV)", "known_error": "The permittivity was 5% too high on average, against 36 measured crystals. This inverse capacitance wasn't compared with measurements. A k-mesh twice as fine moved it by up to 0.3 m²/F on ten electrodes. VASP repeated it within 0.5 on five of the six stacks that had a value in both codes.", "errors_from_the_lines_bend_and_any_leak_alone": {"permittivity": 0.04, "inverse_capacitance_m2_per_F": 0.2}, "electronic_permittivity": 5.02, "inverse_interface_capacitance_m2_per_F": -3.5, "added_oxide_thickness_A": -1.2}, "bulk_crystal": {"method": "The dielectric response of the film's bulk crystal in r²SCAN+rVV10, along the film's normal, at 0 K and in a fixed cell", "program": "our DFT code", "known_error": "Against measurements, the electronic value was 5% too high on average (41 crystals). The static one was a median of 5% off (43), but up to 60% too high where a mode is soft, and over three times too high in rutile.", "pressure_at_this_lattice_GPa": -0.4, "static_permittivity": 37.8, "electronic_permittivity": 5.33}, "structure": {"about": "As relaxed above. The first 144 atoms are the film's.", "cell_in_the_plane_A": [[0.0, 5.081], [-14.37, 0.0]], "symbols": "Zr O O Zr O O Zr O O Zr O O Zr O O Zr O O Zr O O Zr O O Zr O O Zr O O Zr O O Zr O O Zr O O Zr O O Zr O O Zr O O Zr O O Zr O O Zr O O Zr O O Zr O O Zr O O Zr O O Zr O O Zr O O Zr O O Zr O O Zr O O Zr O O Zr O O Zr O O Zr O O Zr O O Zr O O Zr O O Zr O O Zr O O Zr O O Zr O O Zr O O Zr O O Zr O O Zr O O Zr O O Zr O O Zr O O Zr O O Zr O O Ti Ti Ti Ti Ti Ti Ti Ti Ti Ti Ti Ti Ti Ti Ti Ti Ti Ti Ti Ti Ti Ti Ti Ti Ti Ti Ti Ti Ti Ti Ti Ti Ti Ti Ti Ti Ti Ti Ti Ti Ti Ti Ti Ti Ti Ti Ti Ti Ti Ti", "positions_A": "-9.35 2.42 37.38; -11.06 3.40 38.14; -10.93 1.06 37.42; -11.26 5.03 35.77; -9.16 1.31 35.54; -9.54 3.81 35.89; -9.23 2.73 33.92; -11.02 3.80 33.73; -11.61 1.17 34.22; -11.17 0.12 32.20; -9.67 1.47 32.31; -9.12 3.97 31.98; -9.31 2.73 30.31; -11.27 4.01 30.50; -10.93 1.49 30.03; -11.03 0.21 28.42; -9.06 1.42 28.24; -9.44 3.97 28.64; -9.22 2.68 26.59; -10.82 3.98 26.42; -11.18 1.44 26.76; -10.98 0.14 24.73; -9.36 1.46 24.93; -9.03 4.00 24.59; -9.13 2.71 22.94; -11.19 3.99 23.06; -10.75 1.44 22.71; -10.92 5.17 21.09; -8.83 1.63 20.99; -9.19 4.24 21.55; -8.99 2.36 19.14; -10.62 3.74 19.33; -10.95 1.26 19.26; -10.40 4.96 17.66; -8.74 0.95 16.39; -8.89 3.54 17.27; -5.83 2.37 37.43; -7.54 3.62 37.54; -7.66 1.18 37.76; -7.61 4.99 36.06; -6.04 1.19 35.64; -5.57 3.69 35.79; -5.75 2.64 33.87; -7.64 4.07 34.14; -7.45 1.64 33.47; -7.49 0.15 32.09; -5.49 1.41 31.91; -5.88 3.95 32.25; -5.68 2.69 30.27; -7.30 3.98 30.10; -7.69 1.44 30.47; -7.46 0.14 28.44; -5.84 1.42 28.64; -5.45 3.95 28.28; -5.60 2.72 26.61; -7.59 3.97 26.79; -7.21 1.44 26.40; -7.38 0.16 24.77; -5.31 1.48 24.59; -5.70 4.02 25.00; -5.47 2.74 22.97; -7.10 3.98 22.86; -7.48 1.43 23.15; -7.32 5.23 21.21; -5.71 1.58 21.28; -5.36 4.14 21.03; -5.51 2.80 19.48; -7.43 3.87 19.57; -7.00 1.42 18.97; -7.31 4.95 17.66; -5.67 0.95 16.46; -5.56 3.74 17.61; -2.54 2.18 37.62; -4.25 3.10 38.38; -4.18 0.92 37.34; -4.04 5.12 35.58; -2.10 1.16 35.67; -2.57 3.64 36.09; -2.06 2.58 34.08; -3.78 3.91 33.75; -4.07 1.39 34.05; -3.87 0.13 32.11; -2.29 1.45 32.25; -1.89 3.97 32.01; -2.09 2.76 30.31; -4.02 3.96 30.47; -3.68 1.43 30.08; -3.84 0.18 28.45; -1.86 1.42 28.25; -2.23 3.97 28.62; -1.98 2.69 26.63; -3.60 3.98 26.44; -3.98 1.43 26.80; -3.74 0.17 24.83; -2.16 1.51 24.92; -1.77 4.05 24.61; -1.88 2.83 22.98; -3.87 4.09 23.11; -3.48 1.57 22.62; -3.61 5.27 21.10; -1.70 1.31 20.62; -1.99 3.99 21.29; -2.02 2.56 19.06; -3.55 3.88 19.30; -4.03 1.34 19.24; -3.86 5.07 17.53; -1.90 1.05 17.70; -2.26 3.65 16.99; -12.67 2.39 37.54; -14.64 3.12 37.63; -1.41 0.62 38.11; -15.04 4.79 36.49; -13.24 0.69 36.47; -12.49 3.32 35.80; -13.03 2.69 33.85; -14.84 3.82 34.50; -14.62 1.43 33.72; -0.36 0.27 32.05; -12.73 1.50 31.92; -13.17 4.02 32.32; -12.86 2.71 30.22; -0.12 4.01 30.08; -0.45 1.48 30.42; -0.25 0.15 28.42; -13.02 1.45 28.58; -12.63 3.97 28.27; -12.79 2.75 26.59; -0.37 3.96 26.81; -0.04 1.44 26.39; -0.14 0.25 24.70; -12.58 1.47 24.55; -12.93 4.03 24.97; -12.75 2.64 22.85; 0.08 4.05 22.73; -0.33 1.50 23.05; -14.45 5.09 20.86; -12.84 1.37 21.21; -12.59 3.90 20.83; -12.61 2.59 19.19; -0.28 3.63 19.29; -13.78 0.96 18.86; -0.24 4.72 17.27; -11.59 1.19 16.52; -12.61 3.62 17.33; -0.08 4.37 6.00; -13.01 0.17 8.18; -0.04 4.32 10.62; -12.82 0.30 12.72; -0.12 5.11 14.56; -2.96 4.37 6.00; -1.51 0.17 8.18; -3.01 4.30 10.49; -1.68 0.23 12.59; -2.75 4.47 15.02; -1.52 1.83 6.00; -0.07 2.71 8.18; -1.49 1.91 10.57; -0.08 2.66 13.08; -1.62 2.00 15.88; -5.83 4.37 6.00; -4.38 0.17 8.18; -5.88 4.32 10.54; -4.42 0.02 12.79; -5.69 4.32 15.17; -4.39 1.83 6.00; -2.95 2.71 8.18; -4.34 1.80 10.60; -2.83 2.72 12.98; -4.37 1.69 15.05; -8.70 4.37 6.00; -7.26 0.17 8.18; -8.68 4.35 10.57; -7.22 0.11 12.97; -8.76 4.35 15.13; -7.27 1.83 6.00; -5.82 2.71 8.18; -7.26 1.75 10.58; -5.85 2.66 12.91; -7.24 1.76 15.22; -11.58 4.37 6.00; -10.13 0.17 8.18; -11.50 4.31 10.56; -10.15 0.09 12.92; -11.93 4.66 15.26; -10.14 1.83 6.00; -8.70 2.71 8.18; -10.20 1.78 10.64; -8.69 2.62 12.91; -10.16 1.85 15.22; -13.02 1.83 6.00; -11.57 2.71 8.18; -13.01 1.90 10.60; -11.68 2.82 13.11; -13.15 2.21 15.79"}, "notes_on_the_results": {"warnings": ["In the film's middle, bonds have changed by 0.14 Å rms and the spacing by +2.4%. So it is no longer quite the named crystal."]}, "run_times": ["structure search with the learned potential PET-MAD and D3 (194 atoms): 424 s on 16 vCPUs (AMD EPYC).", "r²SCAN+rVV10 relaxation of the stack in our DFT code (194 atoms): 3,558 s on 32 vCPUs (AMD EPYC).", "r²SCAN+rVV10 gating of the stack with frozen ions in our DFT code (194 atoms): 800 s on 32 vCPUs (AMD EPYC).", "r²SCAN+rVV10 gating of the stack with relaxed ions in our DFT code (194 atoms): 3,602 s on 60 vCPUs (Intel Xeon).", "r²SCAN+rVV10 dielectric response of the bulk crystal in our DFT code (3 atoms): 14 s on 16 vCPUs (AMD EPYC)."]}